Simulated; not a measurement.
{"formula": "ZnP3", "space_group": "Pmmn", "property": "relaxed structure and formation energy", "method": {"name": "r²SCAN", "program": "dft", "known_error": "On compounds other than oxides and halides in our tests, it missed measured formation enthalpies by 0.06 eV per atom and volumes by 1.6% on average. Its competing phases and elements may have used any of our builds. Put on one zero, their energies agreed within 0.13 meV per atom in nine of ten, but about one magnetic run in fifty ended in another state."}, "notes": ["A learned potential took the relaxation's first steps, and DFT finished it. No distortion of lower symmetry was looked for, except any that an order of spins or orbitals brings, so the crystal may be unstable against one.", "The hull is built from a list of measured and predicted phases of these elements, in the same method. Most of those were relaxed by a learned potential and then loosely by DFT, which in a few left the potential's cell as it was.", "The states at the Fermi level are averaged over about 0.1 eV.", "A label such as P1 counts that element's sites, in the structure's order.", "The formation energy is relative to hcp Zn and black P (measured enthalpies usually start from red P or else from white P, which lies higher).", "Our list of phases has no other structure of this formula, so none was compared."], "values": {"formation_energy_eV_per_atom": -0.179, "energy_above_hull_meV_per_atom": 69, "cohesive_energy_eV_per_atom": 3.09, "band_gap_eV": 0.0, "states_at_fermi_level_per_eV_per_atom": 0.07, "unenhanced_sommerfeld_coefficient_mJ_per_K2_per_mol_of_atoms": 0.17, "density_g_per_cm3": 3.55, "volume_Å3_per_atom": 18.54, "magnetic_order": "none", "dimensions_of_bonding": 3, "is_polar": false, "nearest_neighbours_Å": {"P–P": 2.2, "Zn–P": 2.38}, "neighbours": {"Zn": "4 P (2 at 2.38 and 2 at 2.40 Å) [ZnP₄ tetrahedron, angles 98 to 122°]", "P1": "2 P at 2.20 Å and 2 Zn at 2.40 Å", "P2": "3 P (1 at 2.20 and 2 at 2.29 Å) and 1 Zn at 2.38 Å"}, "lowest_mixture_of_other_formulas": [{"formula": "ZnP2", "space_group": "P4_32_12", "share_of_atoms": 0.75, "formation_energy_eV_per_atom": -0.331, "structure_is_from": "the Materials Project"}, {"formula": "P", "share_of_atoms": 0.25}], "energy_above_that_mixture_meV_per_atom": 69}, "structure": {"origin_choice": 2, "cell": {"a": 4.195, "b": 7.269, "c": 4.863}, "sites": [["Zn", "2a", 0.25, 0.25, 0.0842], ["P", "2b", 0.25, 0.75, 0.1544], ["P", "4e", 0.25, 0.0022, 0.4044]], "relaxed_in": "r²SCAN", "before_relaxation": {"source": "a calculated one from the Alexandria database", "space_group": "Pmmn", "origin_choice": 2, "cell": {"a": 4.212, "b": 7.305, "c": 4.927}, "sites": [["Zn", "2a", 0.25, 0.25, 0.0819], ["P", "2b", 0.25, 0.75, 0.1577], ["P", "4e", 0.25, 0.0027, 0.4051]]}}, "notes_on_the_results": {"notes": ["Through its 4 P, Zn shares corners with 2 Zn (Zn–P–Zn 122°).", "No moments survive from a start with parallel spins."]}, "run_times": {"relaxation_and_ground_state": ["The learned potential PET-MAD, first guess at the structure, which DFT may not use (8 atoms): 18 s on 4 vCPUs (AMD EPYC).", "r²SCAN single point, 4 runs (8 atoms): from 8 s (224 k-points, light settings) to 15 s (600 k-points) on 4 vCPUs (AMD EPYC), summing to 48 s.", "r²SCAN relaxation (8 atoms, 252 k-points, 7 steps): 9 s on 16 vCPUs (AMD EPYC).", "r²SCAN single point with band energies (8 atoms, 288 k-points, bands at 264 k-points): 9 s on 16 vCPUs (AMD EPYC).", "Together these used 9.2 vCPU-minutes."]}}